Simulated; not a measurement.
{"formula": "Hf2TeS6", "space_group": "C2/m", "property": "point defect", "of": {"defect": "Ni on Hf's site"}, "method": {"name": "DD-RSH-CAM supercell at one k-point, with the atoms held where r²SCAN+rVV10 left them after a search in PBEsol, and corrected for its size", "program": "VASP 6.6.1, with our DFT code for the band gap and the permittivities, and pydefect 0.10.1 for the correction", "known_error": "Only four levels of V to Ni in semiconductors were checked, which were 0.5 eV from measured ones on average and up to 1.2."}, "notes": ["Charges from +2 to −4 were calculated, in a supercell of 54 atoms whose images lie 11.0 Å apart. There, at one mean-value k-point, away from Γ, VASP relaxed 32 defect structures with PBEsol, and then, with r²SCAN+rVV10, the best at each charge that the defect held. A relaxation stops, often at its first step in the second functional, once it is predicted to gain under 4 meV more in the first or 8 meV in the second, and that gain is counted. One that runs out of steps may have up to 50 meV left. The size correction (after Kumagai and Oba) uses a static permittivity of 5 to 137 by axis.", "Where Ni has a partly filled d or f shell, its levels are less sure, since its structures and spins come from semilocal functionals, and a hybrid too can misplace such a shell.", "Only the nearest neighbours are listed, so longer bonds may be left out.", "The remaining notes are on the crystal's structure and ground state.", "The gap in r²SCAN+rVV10 is typically 20 to 30% too narrow, by our tests."], "caution": "Some of these results are doubtful; see the notes after them.", "structure": {"cell": {"a": 16.123, "b": 3.676, "c": 7.354, "beta": 102.36}, "sites": [["Hf", "4i", 0.3307, 0, 0.6625], ["Te", "2a", 0, 0, 0], ["S", "4i", 0.1673, 0, 0.0951], ["S", "4i", 0.1698, 0, 0.5785], ["S", "4i", 0.4932, 0, 0.7389]], "relaxed_in": "r²SCAN+rVV10", "starting_structure": "a calculated one from the Alexandria database"}, "values": {"host_band_gap_eV": 1.85, "stable_charges": [0, -1, -2], "further_charges_may_be_stable": true, "transition_levels": [{"charges": "0/-1", "above_valence_band_eV": null, "below_conduction_band_eV": null}, {"charges": "-1/-2", "above_valence_band_eV": 0.05, "below_conduction_band_eV": 1.8}]}, "ground_state": {"method": "r²SCAN+rVV10", "program": "our DFT code", "energy_above_hull_meV_per_atom": 71, "magnetic_order": "none"}, "notes_on_the_results": {"notes": ["VASP then ran DD-RSH-CAM on four of the defect's structures and on the perfect cell, with the atoms held. Those are the states that were stable in r²SCAN or might become so, with any other spin that lay lowest in PBEsol but that neither of the two could hold, and the hybrid hasn't tested any other charge. The valence-band top is the perfect cell's highest level, moved by r²SCAN's step from its k-point to the true top, and the gap of 1.8 eV is DD-RSH-CAM's by our DFT code. These values leave out spin–orbit coupling, which hardly changes the ground state's gap. DD-RSH-CAM's share of exact exchange falls from 100% at short range to 11% at long range, which is the inverse of the crystal's electronic permittivity, and is half way between at 0.4 Å. Where a band edge is made of d levels whose shell isn't full, DD-RSH-CAM's gap can be far too wide: by 1 to 3 eV in the monoxides from MnO to NiO (Liu et al., 2020, J. Phys.: Condens. Matter 32, 015502). In our tests it is 0.7 eV too wide in TiO₂, whose shell is empty, and in LiCoO₂, whose cobalt has no moment, it is 6.5 eV where HSE06 gives 4.2.", "As the Fermi level rises through the gap, the defect's charge goes from 0 to −1, then −2. (0/−1) isn't settled: at a charge of 0, a further hole may well be held like the one before it, but this method can't show by how much. (−1/−2) lies 0.05 eV above the valence-band top and 1.80 eV below the conduction-band bottom. It isn't known whether the defect can turn positive.", "Counting from the valence-band top, the study from r²SCAN+rVV10's energies, in HSE06's gap of 1.8 eV, has (0/−1) at 0.52 eV; (−1/−2) at 0.77 eV. That puts (0/−1) 1.23 eV and (−1/−2) 0.98 eV below HSE06's conduction-band bottom.", "At a charge of −2, with two unpaired electrons and 92% of the atoms' spin on one Ni, it has 6 S at 2.42 to 2.53 Å, where Hf had 6 S at 2.55 Å. At a charge of −1, with one unpaired electron and 72% of the atoms' spin on one Ni, it has 6 S at 2.26 to 2.64 Å, where Hf had 6 S at 2.55 Å.", "At a charge of +1, DD-RSH-CAM leaves a force of 1.3 eV/Å, net of any in the perfect cell, on an atom of a localised state that misses being stable by 0.11 eV, so that state might gain up to some tenths of an eV by relaxing.", "These further numbers aren't settled. By DD-RSH-CAM's own states, at +1, 0, −1 and −2, (0/−1) lies 1.21 eV inside the valence band."]}, "run_times": {"this_property": ["Our DFT code, r²SCAN DFPT permittivity and Born charges with their ground state (9 atoms, 80 k-points, further k-points of its own for the field's response): 30 s on 16 vCPUs (AMD EPYC).", "Our DFT code, RPA@r²SCAN dielectric matrix at one q-point with its ground state (9 atoms, 6 k-points, 888 empty bands, 150 eV screening cutoff): 25 s on 16 vCPUs (Intel Xeon).", "Our DFT code, DD-RSH-CAM single point (9 atoms, 80 k-points): 2.3 min on 16 vCPUs (Intel Xeon).", "Our DFT code, DD-RSH-CAM's screened stand-in single point with band energies (9 atoms, 80 k-points, bands at 4 k-points): 4.5 min on 16 vCPUs (Intel Xeon).", "Our DFT code, r²SCAN single point, 2 runs (9 atoms): 9 s (36 k-points) and 13 s (200 k-points) on 4 vCPUs (AMD EPYC).", "Our DFT code, r²SCAN single point with band energies, 3 runs (9 atoms, 36 k-points): from 11 s (bands at 25 k-points) to 22 s (bands at 110 k-points) on 4 vCPUs (AMD EPYC), summing to 48 s.", "Our DFT code, HSE06 single point with band energies (9 atoms, 80 k-points, bands at 4 k-points): 97 s on 16 vCPUs (AMD EPYC).", "Our DFT code, r²SCAN single point with band energies (9 atoms, 96 k-points, bands at 4 k-points): 18 s on 4 vCPUs (Intel Xeon).", "Our DFT code, r²SCAN DFPT Γ-point phonons, permittivity and Born charges with their ground state (9 atoms, 80 k-points, further k-points of its own for the field's response): 38 s on 16 vCPUs (AMD EPYC).", "Our DFT code, r²SCAN DFPT Γ-point phonons with their ground state (9 atoms, 288 k-points): 74 s on 16 vCPUs (Intel Xeon).", "pydefect, finite-size charge corrections, 38 runs: 2 to 6 s each on 4 vCPUs, summing to 2.2 min.", "Its runs, timed or not, include those on the perfect crystal, and the semilocal search for the defect's structures."]}}